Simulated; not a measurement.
{"formula": "Sr3In2Sn9", "space_group": "Immm", "property": "Bader charges", "method": {"name": "r²SCAN, with Bader's analysis of the density", "program": "our DFT code", "known_error": "In our tests on over 100 crystals, our DFT code's and VASP's mean charges of an element differed by 0.01 e in the median, and by about 0.3 e at most, in perchlorates, where our DFT code's match a calculation with all the electrons."}, "notes": ["Sites are numbered by element in the order of the structure's list, and are given only where an element's atoms differ by 0.05 e or more.", "A Bader charge is not an oxidation state: in a salt it's usually smaller, and in an alloy it also counts how the atoms share the space.", "Our own script averages the atoms' charges, and gives any maximum of the density on a bond between two like atoms of a non-metal or metalloid to those atoms.", "Electrons between the atoms, as in an electride, count as an atom's unless the density has a maximum there.", "The values leave out spin–orbit coupling.", "The remaining notes are on the crystal's structure and ground state.", "r²SCAN puts grey tin, the reference for Sn, about 0.1 eV per atom too far below white tin, the metal (against the real difference in Mehl et al., arXiv:2010.07168). So a metal's formation energy can be about 0.1 eV too high for each Sn atom, as our fit to measured intermetallics also finds, with a wide scatter. That changes its energy above the hull only where elemental Sn is a competing phase."], "structure": {"cell": {"a": 5.422, "b": 11.405, "c": 13.724}, "sites": [["Sr", "2a", 0, 0, 0], ["Sr", "4i", 0, 0, 0.3008], ["In", "4h", 0, 0.177, 0.5], ["Sn", "2d", 0.5, 0, 0.5], ["Sn", "8l", 0, 0.272, 0.1414], ["Sn", "8l", 0, 0.3661, 0.3464]], "relaxed_in": "r²SCAN", "starting_structure": "a calculated one from the Alexandria database"}, "values": {"mean_charges_e": {"Sr": 1.38, "In": -0.14, "Sn": -0.43}, "charges_of_unlike_sites_e": {"Sn1": -0.24, "Sn2": -0.38, "Sn3": -0.52}, "mean_basin_volumes_Å3": {"Sr": 22.2, "In": 27.8, "Sn": 33.6}}, "ground_state": {"method": "r²SCAN", "program": "our DFT code", "energy_above_hull_meV_per_atom": 126, "magnetic_order": "none"}, "run_times": {"this_property": ["Our DFT code, r²SCAN single point with Bader charges (14 atoms, 288 k-points): 43 s on 16 vCPUs (Intel Xeon)."]}}